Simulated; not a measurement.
{"formula": "H5IO6", "space_group": "P2_1/c", "property": "Bader charges", "method": {"name": "r²SCAN+rVV10, with Bader's analysis of the density", "program": "our DFT code", "known_error": "In our tests on over 100 crystals, our DFT code's and VASP's mean charges of an element differed by 0.01 e in the median, and by about 0.3 e at most, in perchlorates, where our DFT code's match a calculation with all the electrons."}, "notes": ["A Bader charge is not an oxidation state: in a salt it's usually smaller, and in an alloy it also counts how the atoms share the space.", "Our own script averages the atoms' charges, and gives any maximum of the density on a bond between two like atoms of a non-metal or metalloid to those atoms.", "The values leave out spin–orbit coupling.", "The remaining notes are on the crystal's structure and ground state.", "In a crystal of molecules, the gap in r²SCAN+rVV10 was typically 35 to 45% narrower than by G₀W₀ in our tests."], "structure": {"cell": {"a": 4.888, "b": 18.227, "c": 5.556, "beta": 120.21}, "sites": [["H", "4e", 0.0106, 0.2401, 0.2315], ["H", "4e", 0.1459, 0.0583, 0.1446], ["H", "4e", 0.3428, 0.4998, 0.157], ["H", "4e", 0.3987, 0.1338, 0.8755], ["H", "4e", 0.4546, 0.6907, 0.0174], ["I", "4e", 0.139, 0.6211, 0.1661], ["O", "4e", 0.0824, 0.5655, 0.4257], ["O", "4e", 0.1356, 0.1977, 0.345], ["O", "4e", 0.1945, 0.0804, 0.6337], ["O", "4e", 0.2248, 0.6808, 0.9283], ["O", "4e", 0.4372, 0.5504, 0.1877], ["O", "4e", 0.4776, 0.6698, 0.4663]], "relaxed_in": "r²SCAN+rVV10", "starting_structure": "a measured one from the Crystallography Open Database"}, "values": {"mean_charges_e": {"H": 0.66, "I": 3.69, "O": -1.16}, "mean_basin_volumes_Å3": {"H": 1.5, "I": 8.4, "O": 15.2}}, "ground_state": {"method": "r²SCAN+rVV10", "program": "our DFT code", "energy_above_hull_meV_per_atom": 35, "magnetic_order": "none"}, "run_times": {"this_property": ["Our DFT code, r²SCAN+rVV10 single point with Bader charges (48 atoms, 84 k-points): 26 s on 16 vCPUs (AMD EPYC)."]}}